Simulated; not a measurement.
{"formula": "RbPt2S3", "space_group": "R-3m", "property": "point defect", "of": {"defect": "F on S's site"}, "method": {"name": "r²SCAN supercell at one k-point, searched from several starting structures in PBEsol, corrected for its size, and set against HSE06's band edges", "program": "VASP 6.6.1, with our DFT code for the band edges and the permittivity, and pydefect 0.10.1 for the correction"}, "notes": ["Charges from +1 to −1 were calculated, in a supercell of 48 atoms whose images lie 10.6 Å apart. There, at one mean-value k-point, away from Γ, VASP relaxed nine defect structures with PBEsol, and then, with r²SCAN, the best at each charge that the defect held. A relaxation stops, often at its first step in the second functional, once it is predicted to gain under 4 meV more in the first or 8 meV in the second, and that gain is counted. One that runs out of steps may have up to 50 meV left. The size correction (after Kumagai and Oba) uses a static permittivity of 5.3 to 12.5 by axis.", "F₂ is taken as no richer than at 1000 K and 1 bar, and all else is at 0 K.", "Only the nearest neighbours are listed, so longer bonds may be left out.", "The remaining notes are on the crystal's structure and ground state.", "The gap in r²SCAN is typically 20 to 30% too narrow, by our tests.", "With spin–orbit coupling a gap in r²SCAN is usually too narrow, so it needn't be nearer the real one than the gap without."], "structure": {"cell": {"a": 7.096, "c": 20.192}, "sites": [["Rb", "6c", 0, 0, 0.194], ["Pt", "3a", 0, 0, 0], ["Pt", "9e", 0.5, 0, 0], ["S", "18h", 0.1628, 0.8372, 0.6086]], "relaxed_in": "r²SCAN", "starting_structure": "a calculated one from the Materials Cloud three-dimensional crystals database, as copied in the data set Massive Atomic Diversity"}, "values": {"host_band_gap_eV": 2.17, "stable_charges": [1, 0, -1], "transition_levels": [{"charges": "+1/0", "above_valence_band_eV": 1.05, "below_conduction_band_eV": 1.12}, {"charges": "0/-1", "above_valence_band_eV": 1.67, "below_conduction_band_eV": 0.5}], "formation_energy_with_fermi_level_at_valence_band_top_eV": {"+1": 1.3, "0": 2.35, "-1": 4.02}, "formation_energy_with_fermi_level_in_mid_gap_eV": 2.35, "growth_for_these_energies": {"favours_the_defect": "most", "chemical_potentials_from_elements_at_0_K_eV": {"F": -3.26, "S": -0.26}, "in_equilibrium_with": ["solid RbF from the Materials Project", "solid PtS from the Materials Project"]}, "unpaired_electrons": {"+1": 0, "0": 1, "-1": 0}, "capture_of_a_carrier": {"charge_before": 1, "captures": "electron", "zero_phonon_line_eV": 1.12, "relaxation_energy_eV": 0.46, "mean_phonon_energy_meV": 25, "huang_rhys_factor": 18.2, "classical_barrier_to_nonradiative_capture_eV": 0.24, "emission_peak_if_radiative_eV": 0.66, "emission_width_at_300_K_eV": 0.38}}, "ground_state": {"method": "r²SCAN", "program": "our DFT code", "energy_above_hull_meV_per_atom": 0, "magnetic_order": "none"}, "notes_on_the_results": {"notes": ["Aligned by the mean electrostatic potential, HSE06's valence-band top lies 0.49 eV below r²SCAN's, and its conduction-band bottom 0.25 eV above r²SCAN's, whose gap is 1.44 eV with the supercell's settings. These values leave out spin–orbit coupling, which narrows the ground state's gap by 0.10 eV. Unless it is said below, a deep level stays put while those edges move, so its depth changes by that edge's shift.", "At a charge of +1, it has 3 Pt at 2.23 to 2.41 Å, where S had 3 Pt at 2.34 to 2.40 Å. At a charge of 0, with one unpaired electron and 77% of the atoms' spin on one Pt and one S, it has 2 Pt at 2.17 Å, where S had 3 Pt at 2.34 to 2.40 Å (of which 1 Pt is now 2.85 Å away), and lies 0.4 Å off the site. At a charge of −1, it has 2 Pt at 2.18 Å, where S had 3 Pt at 2.34 to 2.40 Å (of which 1 Pt is now 2.98 Å away), and lies 0.6 Å off the site, and one Rb atom has moved 0.8 Å towards the defect's site.", "At a charge of +1 the defect can capture an electron from the conduction-band bottom, which frees 1.12 eV. The atoms then move, by 4.5 amu^½ Å in mass-weighted distance, and give 0.46 eV to phonons, so the emission peaks at 0.66 eV. Of that relaxation, 0.07 eV is the correction for the cell's size, mostly for the ions' polarisation beyond it. The motion and its forces are only those within the cell. By the forces that set off that motion, the phonons' mean energy is 25 meV, and so the Huang–Rhys factor is 18. That makes the band 0.25 eV wide at half its height in the cold, and 0.38 eV at 300 K. The two states' parabolas cross 0.24 eV up, which is the classical barrier to capture without light. Any error in HSE06's gap passes into these energies. Stiff modes rule the phonons' mean energy, so the Huang–Rhys factor is a lower bound. In our tests in GaN, this method's emission peaks were 0.15 to 0.9 eV too low."], "on_the_method": {"known_error": "Twenty donors' levels were 0.15 eV from measured ones on average, but the seven deeper than 0.1 eV were 0.4 off and the worst 1.4; formation energies were 0.5 eV off for Schottky and Frenkel pairs, nearly all in halides, and a like calculation of neutral oxygen vacancies was 0.8 eV off."}}, "run_times": {"this_property": ["Our DFT code, r²SCAN single point (12 atoms, 50 k-points): 7 s on 4 vCPUs (AMD EPYC).", "Our DFT code, HSE06 single point with band energies (12 atoms, 4×4×4 k-mesh, bands at 1 k-point): 53 s on 16 vCPUs (AMD EPYC).", "Our DFT code, r²SCAN single point with band energies (12 atoms, 4×4×4 k-mesh, bands at 4 k-points): 9 s on 4 vCPUs (AMD EPYC).", "Our DFT code, r²SCAN DFPT Γ-point phonons, permittivity and Born charges with their ground state (12 atoms, 108 k-points, further k-points of its own for the field's response): 54 s on 16 vCPUs (AMD EPYC).", "pydefect, finite-size charge corrections, 9 runs: 2 to 3 s each on 4 vCPUs (AMD EPYC), summing to 22 s.", "Its runs, timed or not, include those on the perfect crystal, and any on an element, but not those behind its hull of competing phases."]}}